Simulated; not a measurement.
{"formula": "Ca2YAg2", "space_group": "P4/mbm", "property": "electric field gradients and quadrupole couplings", "method": {"name": "r²SCAN", "program": "dft", "known_error": "In our tests on 74 crystals, 83 quadrupole couplings of various elements lay typically 10% from the measured ones, and within 25% four times in five, though small ones can be far off."}, "notes": ["The gradients are for atoms at rest. Vzz is the tensor's principal value of largest size. A coupling is the size of eQVzz/h, for the isotope's tabulated quadrupole moment Q (Stone, IAEA, INDC(NDS)-0833, 2021)."], "caution": "Some of these results are doubtful; see the notes after them.", "structure": {"cell": {"a": 7.889, "c": 4.461}, "sites": [["Ca", "4g", 0.1678, 0.6678, 0], ["Y", "2b", 0, 0, 0.5], ["Ag", "4h", 0.3724, 0.8724, 0.5]], "relaxed_in": "r²SCAN", "starting_structure": "a calculated one from the Alexandria database"}, "values": {"sites": {"Ca": {"Vzz_1e21_V_per_m2": -1.41, "asymmetry": 0.73, "Vzz_axis": "along c", "isotope": "43Ca", "quadrupole_coupling_size_MHz": 1.39, "highest_NQR_line_MHz": 0.281}, "Y": {"Vzz_1e21_V_per_m2": 2.27, "asymmetry": 0.0}, "Ag": {"Vzz_1e21_V_per_m2": -3.72, "asymmetry": 0.01}}}, "ground_state": {"method": "r²SCAN", "program": "dft", "energy_above_hull_meV_per_atom": 47, "magnetic_order": "none"}, "notes_on_the_results": {"notes": ["At Y and Ag, a coarser mesh of k-points may change the gradient by up to a quarter, or by 0.04 × 10²¹ V/m² where it is small."]}, "run_times": {"this_property": ["r²SCAN single point with electric field gradients (10 atoms, 1,458 k-points): 19 s on 16 vCPUs (AMD EPYC).", "r²SCAN single point with electric field gradients (10 atoms, 648 k-points): 32 s on 4 vCPUs (AMD EPYC).", "Together these used 7.2 vCPU-minutes."]}}